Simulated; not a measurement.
{"formula": "CsLiTcI6", "space_group": "P312", "property": "effective masses", "method": {"name": "r²SCAN+rVV10 without spin–orbit coupling or phonons, as the bare bands' conductivity masses, averaged over each edge's carriers at 300 K", "program": "The DFT code and BoltzTraP2 26.3.1"}, "notes": ["A carrier's mass is the harmonic mean over directions.", "The distance to the next band is the least at one k-point, among the states within 0.1 eV of the edge.", "The masses are averaged over magnetic domains.", "Spin–orbit coupling on its heavy atoms can change the masses markedly.", "The moments are held in their order, which a real crystal may have lost at 300 K. Another order, even of nearly the same energy, can halve or double a heavy mass.", "Values are capped at 50 mₑ. A heavier mass is only rough, and the interpolation's noise can make it far too light.", "The remaining notes are on the crystal's structure and ground state.", "Without a U, the gap in r²SCAN+rVV10 of a compound with moments on an open d shell can be several times too narrow.", "With spin–orbit coupling a gap in r²SCAN+rVV10 is usually too narrow, so it needn't be nearer the real one than the gap without.", "r²SCAN+rVV10 can choose the wrong magnetic order, or give one to a crystal that really has none."], "caution": "Some of these results are doubtful; see the notes after them.", "values": {"electron_mass_mₑ": 5.2, "electron_masses_by_direction_mₑ": {"in the ab plane": 3.5, "along c": "over 50"}, "electron_density_of_states_mass_mₑ": 8.8, "effective_density_of_conduction_states_at_300_K_per_cm3": 6.6e+20, "distance_to_the_next_conduction_band_of_its_spin_eV": 0.0, "hole_mass_mₑ": 4.6, "hole_masses_by_direction_mₑ": {"in the ab plane": 3.1, "along c": "over 50"}, "hole_density_of_states_mass_mₑ": 7.7, "effective_density_of_valence_states_at_300_K_per_cm3": 5.3e+20, "distance_to_the_next_valence_band_of_its_spin_eV": 0.0}, "structure": {"cell": {"a": 7.273, "c": 8.622}, "sites": [["Cs", "1a", 0, 0, 0], ["Li", "1d", "1/3", "2/3", 0.5], ["Tc", "1f", "2/3", "1/3", 0.5], ["I", "6l", 0.3688, 0.0178, 0.6842]], "relaxed_in": "r²SCAN+rVV10", "starting_structure": "a calculated one from the Alexandria database"}, "ground_state": {"method": "r²SCAN+rVV10", "program": "dft", "energy_above_hull_meV_per_atom": 91, "magnetic_order": "antiferromagnetic"}, "notes_on_the_results": {"notes": ["Electrons: 3.54 mₑ in the ab plane and 83 along c, with a harmonic mean of 5.20. Their density-of-states mass, with all bands and valleys, is 8.83 mₑ. At the edge's own wavevector, the next band of its spin lies 0.08 eV higher. Among the states within 0.1 eV of the edge, that vertical distance falls to zero.", "Holes: 3.14 mₑ in the ab plane and 91 along c, with a harmonic mean of 4.63. Their density-of-states mass, with all bands and valleys, is 7.68 mₑ. Two bands of one spin meet at the edge, to within 5 meV.", "The magnetic cell is twice as large as the crystal's primitive cell. That folds the bands, so the next band can be the same one, brought from another wavevector."], "on_the_method": {"known_error": "We have no test on magnets or on bands as narrow as its electrons' and holes', whose masses depend strongly on the functional, and whose real carriers often hop as small polarons."}}, "run_times": {"this_property": ["r²SCAN+rVV10 single point with band energies, 5 runs (18 atoms, 96 k-points, spin-polarised): from 95 s (bands at 23 k-points) to 6.8 min (bands at 320 k-points) on 16 vCPUs, summing to 21 min.", "BoltzTraP2, band interpolation and Boltzmann transport (18 atoms, 22 bands, 424 irreducible k-points): 7 s on 4 vCPUs (AMD EPYC).", "Together these used 5.7 vCPU-hours."]}}